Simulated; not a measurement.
{"series": "Responses to fields and strains: GaN with 8 X on cation sites and 8 Sn on cation sites, in a cell of 48 formula units, stress-free", "what_changes": "the element X", "about": "These values are gathered from the members' own records, and the series may have further members that aren't given here. A pair of members is compared in the methods that have both. The methods disagree on it if two put it in opposite orders, each by more than any stated margin, and it's otherwise too close to tell if one is within that margin. Signs are counted likewise. A percentage is null where the mean size is within the margin. Agreement between methods doesn't show that they're right.", "quantities": [{"quantity": "the wurtzite phase's static permittivity along c", "methods_and_checks": ["DFT, for one domain at 0 K, from structures that the learned potential PET-MAD proposed. Each functional has its own relaxations. Against measurements, the static permittivity of stress-free cells in r²SCAN+rVV10 had errors of +0 to +1% (2 values) in GaN."], "members": [{"member": "Be", "r²SCAN+rVV10": 11.92, "r²SCAN": 12.02, "PBEsol": 12.74, "LDA": 12.21, "HSE06": 11.52}, {"member": "Mg", "r²SCAN+rVV10": 11.38, "r²SCAN": 11.46, "PBEsol": 12.37, "LDA": 11.81, "HSE06": 10.93}, {"member": "Ca", "note": "Its own record lists a doubt. In PBEsol and LDA the wurtzite phase's gap is under 0.6 eV, where a functional's error in the gap can weigh heavily on the responses.", "r²SCAN+rVV10": 12.66, "r²SCAN": 12.76, "PBEsol": 13.7, "LDA": 13.08, "HSE06": 11.99}, {"member": "Sr", "note": "Its own record lists a doubt. In r²SCAN+rVV10 and LDA the wurtzite phase's gap is under 0.6 eV, where a functional's error in the gap can weigh heavily on the responses. The wurtzite phase's ions don't respond linearly to strains of ±0.5% in r²SCAN+rVV10, so its linear values may hold only for much smaller ones.", "r²SCAN+rVV10": 15.11, "LDA": 14.58}, {"member": "Zn", "note": "Its own record lists a doubt. In PBEsol and LDA the wurtzite phase's gap is under 0.6 eV, where a functional's error in the gap can weigh heavily on the responses.", "r²SCAN+rVV10": 12.15, "r²SCAN": 12.25, "PBEsol": 13.44, "LDA": 12.69, "HSE06": 11.49}], "agreement": {"margin": 0.05, "all methods": {"on_each_member's_sign": {"agree": 5, "disagree": 0}, "on_each_pair's_order": {"agree": 9, "disagree": 0, "too_close_to_tell": 1}}, "LDA against r²SCAN+rVV10": {"on_each_member's_sign": {"agree": 5, "disagree": 0}, "on_each_pair's_order": {"agree": 10, "disagree": 0}, "mean_difference": 0.23, "mean_absolute_difference_as_percent_of_the_mean_size": 3.5, "mean_absolute_difference_in_changes_between_members_as_percent_of_their_mean_size": 27.8}, "r²SCAN against r²SCAN+rVV10": {"on_each_member's_sign": {"agree": 4, "disagree": 0}, "on_each_pair's_order": {"agree": 6, "disagree": 0}, "mean_difference": 0.095, "mean_absolute_difference_as_percent_of_the_mean_size": 0.8, "mean_absolute_difference_in_changes_between_members_as_percent_of_their_mean_size": 1.5}, "PBEsol against r²SCAN+rVV10": {"on_each_member's_sign": {"agree": 4, "disagree": 0}, "on_each_pair's_order": {"agree": 6, "disagree": 0}, "mean_difference": 1.03, "mean_absolute_difference_as_percent_of_the_mean_size": 8.6, "mean_absolute_difference_in_changes_between_members_as_percent_of_their_mean_size": 35.9}, "HSE06 against r²SCAN+rVV10": {"on_each_member's_sign": {"agree": 4, "disagree": 0}, "on_each_pair's_order": {"agree": 5, "disagree": 0, "too_close_to_tell": 1}, "mean_difference": -0.545, "mean_absolute_difference_as_percent_of_the_mean_size": 4.5, "mean_absolute_difference_in_changes_between_members_as_percent_of_their_mean_size": 25.1}}}, {"quantity": "the wurtzite phase's e33, in C/m²", "methods_and_checks": ["DFT, for one domain at 0 K, from structures that the learned potential PET-MAD proposed. Each functional has its own relaxations. This quantity wasn't checked against measurements in GaN."], "members": [{"member": "Be", "r²SCAN+rVV10": 0.88, "r²SCAN": 0.8, "PBEsol": 0.86, "LDA": 0.94, "HSE06": 0.84}, {"member": "Mg", "r²SCAN+rVV10": 1.09, "r²SCAN": 1.02, "PBEsol": 1.05, "LDA": 1.13, "HSE06": 1.04}, {"member": "Ca", "note": "Its own record lists a doubt. In PBEsol and LDA the wurtzite phase's gap is under 0.6 eV, where a functional's error in the gap can weigh heavily on the responses.", "r²SCAN+rVV10": 1.13, "r²SCAN": 1.05, "PBEsol": 1.09, "LDA": 1.17, "HSE06": 1.02}, {"member": "Sr", "note": "Its own record lists a doubt. In r²SCAN+rVV10 and LDA the wurtzite phase's gap is under 0.6 eV, where a functional's error in the gap can weigh heavily on the responses. The wurtzite phase's ions don't respond linearly to strains of ±0.5% in r²SCAN+rVV10, so its linear values may hold only for much smaller ones.", "r²SCAN+rVV10": 0.32, "LDA": 0.67}, {"member": "Zn", "note": "Its own record lists a doubt. In PBEsol and LDA the wurtzite phase's gap is under 0.6 eV, where a functional's error in the gap can weigh heavily on the responses.", "r²SCAN+rVV10": 0.95, "r²SCAN": 0.87, "PBEsol": 0.9, "LDA": 0.97, "HSE06": 0.89}], "agreement": {"margin": 0.015, "all methods": {"on_each_member's_sign": {"agree": 5, "disagree": 0}, "on_each_pair's_order": {"agree": 9, "disagree": 1}}, "LDA against r²SCAN+rVV10": {"on_each_member's_sign": {"agree": 5, "disagree": 0}, "on_each_pair's_order": {"agree": 10, "disagree": 0}, "mean_difference": 0.102, "mean_absolute_difference_as_percent_of_the_mean_size": 11.7, "mean_absolute_difference_in_changes_between_members_as_percent_of_their_mean_size": 37.2}, "r²SCAN against r²SCAN+rVV10": {"on_each_member's_sign": {"agree": 4, "disagree": 0}, "on_each_pair's_order": {"agree": 6, "disagree": 0}, "mean_difference": -0.0775, "mean_absolute_difference_as_percent_of_the_mean_size": 7.7, "mean_absolute_difference_in_changes_between_members_as_percent_of_their_mean_size": 3.4}, "PBEsol against r²SCAN+rVV10": {"on_each_member's_sign": {"agree": 4, "disagree": 0}, "on_each_pair's_order": {"agree": 6, "disagree": 0}, "mean_difference": -0.0375, "mean_absolute_difference_as_percent_of_the_mean_size": 3.7, "mean_absolute_difference_in_changes_between_members_as_percent_of_their_mean_size": 10.1}, "HSE06 against r²SCAN+rVV10": {"on_each_member's_sign": {"agree": 4, "disagree": 0}, "on_each_pair's_order": {"agree": 5, "disagree": 1}, "mean_difference": -0.065, "mean_absolute_difference_as_percent_of_the_mean_size": 6.4, "mean_absolute_difference_in_changes_between_members_as_percent_of_their_mean_size": 24.7}}}, {"quantity": "the wurtzite phase's d33 with its plane clamped, in pm/V", "methods_and_checks": ["DFT, for one domain at 0 K, from structures that the learned potential PET-MAD proposed. Each functional has its own relaxations. This quantity wasn't checked against measurements in GaN."], "members": [{"member": "Be", "r²SCAN+rVV10": 2.46, "r²SCAN": 2.26, "PBEsol": 2.52, "LDA": 2.58, "HSE06": 2.35}, {"member": "Mg", "r²SCAN+rVV10": 3.46, "r²SCAN": 3.26, "PBEsol": 3.53, "LDA": 3.55, "HSE06": 3.29}, {"member": "Ca", "note": "Its own record lists a doubt. In PBEsol and LDA the wurtzite phase's gap is under 0.6 eV, where a functional's error in the gap can weigh heavily on the responses.", "r²SCAN+rVV10": 4.44, "r²SCAN": 4.16, "PBEsol": 4.5, "LDA": 4.53, "HSE06": 3.95}, {"member": "Sr", "note": "Its own record lists a doubt. In r²SCAN+rVV10 and LDA the wurtzite phase's gap is under 0.6 eV, where a functional's error in the gap can weigh heavily on the responses. The wurtzite phase's ions don't respond linearly to strains of ±0.5% in r²SCAN+rVV10, so its linear values may hold only for much smaller ones.", "r²SCAN+rVV10": 1.35, "LDA": 2.73}, {"member": "Zn", "note": "Its own record lists a doubt. In PBEsol and LDA the wurtzite phase's gap is under 0.6 eV, where a functional's error in the gap can weigh heavily on the responses.", "r²SCAN+rVV10": 2.77, "r²SCAN": 2.57, "PBEsol": 2.76, "LDA": 2.79, "HSE06": 2.61}], "agreement": {"margin": 0.05, "all methods": {"on_each_member's_sign": {"agree": 5, "disagree": 0}, "on_each_pair's_order": {"agree": 9, "disagree": 1}}, "LDA against r²SCAN+rVV10": {"on_each_member's_sign": {"agree": 5, "disagree": 0}, "on_each_pair's_order": {"agree": 9, "disagree": 1}, "mean_difference": 0.34, "mean_absolute_difference_as_percent_of_the_mean_size": 11.7, "mean_absolute_difference_in_changes_between_members_as_percent_of_their_mean_size": 38.3}, "r²SCAN against r²SCAN+rVV10": {"on_each_member's_sign": {"agree": 4, "disagree": 0}, "on_each_pair's_order": {"agree": 6, "disagree": 0}, "mean_difference": -0.22, "mean_absolute_difference_as_percent_of_the_mean_size": 6.7, "mean_absolute_difference_in_changes_between_members_as_percent_of_their_mean_size": 3.6}, "PBEsol against r²SCAN+rVV10": {"on_each_member's_sign": {"agree": 4, "disagree": 0}, "on_each_pair's_order": {"agree": 6, "disagree": 0}, "mean_difference": 0.045, "mean_absolute_difference_as_percent_of_the_mean_size": 1.5, "mean_absolute_difference_in_changes_between_members_as_percent_of_their_mean_size": 3.6}, "HSE06 against r²SCAN+rVV10": {"on_each_member's_sign": {"agree": 4, "disagree": 0}, "on_each_pair's_order": {"agree": 6, "disagree": 0}, "mean_difference": -0.233, "mean_absolute_difference_as_percent_of_the_mean_size": 7.1, "mean_absolute_difference_in_changes_between_members_as_percent_of_their_mean_size": 17.3}}}, {"quantity": "the wurtzite phase's thickness coupling kt², in %", "methods_and_checks": ["DFT, for one domain at 0 K, from structures that the learned potential PET-MAD proposed. Each functional has its own relaxations. This quantity wasn't checked against measurements in GaN."], "members": [{"member": "Be", "r²SCAN+rVV10": 2.0, "r²SCAN": 1.7, "PBEsol": 1.9, "LDA": 2.2, "HSE06": 1.9}, {"member": "Mg", "r²SCAN+rVV10": 3.6, "r²SCAN": 3.2, "PBEsol": 3.3, "LDA": 3.7, "HSE06": 3.4}, {"member": "Ca", "note": "Its own record lists a doubt. In PBEsol and LDA the wurtzite phase's gap is under 0.6 eV, where a functional's error in the gap can weigh heavily on the responses.", "r²SCAN+rVV10": 4.3, "r²SCAN": 3.7, "PBEsol": 3.9, "LDA": 4.4, "HSE06": 3.6}, {"member": "Sr", "note": "Its own record lists a doubt. In r²SCAN+rVV10 and LDA the wurtzite phase's gap is under 0.6 eV, where a functional's error in the gap can weigh heavily on the responses. The wurtzite phase's ions don't respond linearly to strains of ±0.5% in r²SCAN+rVV10, so its linear values may hold only for much smaller ones.", "r²SCAN+rVV10": 0.3, "LDA": 1.4}, {"member": "Zn", "note": "Its own record lists a doubt. In PBEsol and LDA the wurtzite phase's gap is under 0.6 eV, where a functional's error in the gap can weigh heavily on the responses.", "r²SCAN+rVV10": 2.4, "r²SCAN": 2.0, "PBEsol": 2.0, "LDA": 2.4, "HSE06": 2.2}], "agreement": {"margin": 0.15, "all methods": {"on_each_member's_sign": {"agree": 5, "disagree": 0}, "on_each_pair's_order": {"agree": 9, "disagree": 0, "too_close_to_tell": 1}}, "LDA against r²SCAN+rVV10": {"on_each_member's_sign": {"agree": 5, "disagree": 0}, "on_each_pair's_order": {"agree": 10, "disagree": 0}, "mean_difference": 0.3, "mean_absolute_difference_as_percent_of_the_mean_size": 11.9, "mean_absolute_difference_in_changes_between_members_as_percent_of_their_mean_size": 24.0}, "r²SCAN against r²SCAN+rVV10": {"on_each_member's_sign": {"agree": 4, "disagree": 0}, "on_each_pair's_order": {"agree": 6, "disagree": 0}, "mean_difference": -0.425, "mean_absolute_difference_as_percent_of_the_mean_size": 13.8, "mean_absolute_difference_in_changes_between_members_as_percent_of_their_mean_size": 11.1}, "PBEsol against r²SCAN+rVV10": {"on_each_member's_sign": {"agree": 4, "disagree": 0}, "on_each_pair's_order": {"agree": 5, "disagree": 0, "too_close_to_tell": 1}, "mean_difference": -0.3, "mean_absolute_difference_as_percent_of_the_mean_size": 9.8, "mean_absolute_difference_in_changes_between_members_as_percent_of_their_mean_size": 12.3}, "HSE06 against r²SCAN+rVV10": {"on_each_member's_sign": {"agree": 4, "disagree": 0}, "on_each_pair's_order": {"agree": 6, "disagree": 0}, "mean_difference": -0.3, "mean_absolute_difference_as_percent_of_the_mean_size": 9.8, "mean_absolute_difference_in_changes_between_members_as_percent_of_their_mean_size": 22.2}}}, {"quantity": "the wurtzite phase's C33, in GPa", "methods_and_checks": ["DFT, for one domain at 0 K, from structures that the learned potential PET-MAD proposed. Each functional has its own relaxations. Against measurements, the stiffness of stress-free cells in r²SCAN+rVV10 had errors of −2 to +5% (5 values) in GaN."], "members": [{"member": "Be", "r²SCAN+rVV10": 359.0, "r²SCAN": 354.0, "PBEsol": 342.0, "LDA": 365.0, "HSE06": 357.0}, {"member": "Mg", "r²SCAN+rVV10": 315.0, "r²SCAN": 312.0, "PBEsol": 297.0, "LDA": 318.0, "HSE06": 316.0}, {"member": "Ca", "note": "Its own record lists a doubt. In PBEsol and LDA the wurtzite phase's gap is under 0.6 eV, where a functional's error in the gap can weigh heavily on the responses.", "r²SCAN+rVV10": 255.0, "r²SCAN": 252.0, "PBEsol": 241.0, "LDA": 258.0, "HSE06": 257.0}, {"member": "Sr", "note": "Its own record lists a doubt. In r²SCAN+rVV10 and LDA the wurtzite phase's gap is under 0.6 eV, where a functional's error in the gap can weigh heavily on the responses. The wurtzite phase's ions don't respond linearly to strains of ±0.5% in r²SCAN+rVV10, so its linear values may hold only for much smaller ones.", "r²SCAN+rVV10": 234.0, "LDA": 245.0}, {"member": "Zn", "note": "Its own record lists a doubt. In PBEsol and LDA the wurtzite phase's gap is under 0.6 eV, where a functional's error in the gap can weigh heavily on the responses.", "r²SCAN+rVV10": 342.0, "r²SCAN": 338.0, "PBEsol": 325.0, "LDA": 349.0, "HSE06": 340.0}], "agreement": {"margin": 1.5, "all methods": {"on_each_member's_sign": {"agree": 5, "disagree": 0}, "on_each_pair's_order": {"agree": 10, "disagree": 0}}, "LDA against r²SCAN+rVV10": {"on_each_member's_sign": {"agree": 5, "disagree": 0}, "on_each_pair's_order": {"agree": 10, "disagree": 0}, "mean_difference": 6.0, "mean_absolute_difference_as_percent_of_the_mean_size": 2.0, "mean_absolute_difference_in_changes_between_members_as_percent_of_their_mean_size": 5.9}, "r²SCAN against r²SCAN+rVV10": {"on_each_member's_sign": {"agree": 4, "disagree": 0}, "on_each_pair's_order": {"agree": 6, "disagree": 0}, "mean_difference": -3.75, "mean_absolute_difference_as_percent_of_the_mean_size": 1.2, "mean_absolute_difference_in_changes_between_members_as_percent_of_their_mean_size": 2.1}, "PBEsol against r²SCAN+rVV10": {"on_each_member's_sign": {"agree": 4, "disagree": 0}, "on_each_pair's_order": {"agree": 6, "disagree": 0}, "mean_difference": -16.5, "mean_absolute_difference_as_percent_of_the_mean_size": 5.2, "mean_absolute_difference_in_changes_between_members_as_percent_of_their_mean_size": 3.5}, "HSE06 against r²SCAN+rVV10": {"on_each_member's_sign": {"agree": 4, "disagree": 0}, "on_each_pair's_order": {"agree": 6, "disagree": 0}, "mean_difference": -0.25, "mean_absolute_difference_as_percent_of_the_mean_size": 0.6, "mean_absolute_difference_in_changes_between_members_as_percent_of_their_mean_size": 4.4}}}]}